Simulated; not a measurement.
{"formula": "Fr2MnCl4", "space_group": "I4/mmm", "property": "Bader charges", "method": {"name": "r²SCAN+U+rVV10 (U = 1.7 eV on Mn), with Bader's analysis of the density", "program": "our DFT code", "known_error": "In our tests on over 100 crystals, our DFT code's and VASP's mean charges of an element differed by 0.01 e in the median, and by about 0.3 e at most, in perchlorates, where our DFT code's match a calculation with all the electrons."}, "notes": ["A Bader charge is not an oxidation state: in a salt it's usually smaller, and in an alloy it also counts how the atoms share the space.", "Our own script averages the atoms' charges, and gives any maximum of the density on a bond between two like atoms of a non-metal or metalloid to those atoms.", "The values leave out spin–orbit coupling.", "The remaining notes are on the crystal's structure and ground state.", "Nearly all the compounds of Fr from which the hull is built are copies of like elements' compounds, so a missing competing phase is likelier than usual.", "In our tests on five chlorides and bromides, the gap in r²SCAN with a U was up to 1.5 eV too narrow.", "r²SCAN+U+rVV10 can choose the wrong magnetic order, or give one to a crystal that really has none."], "values": {"mean_charges_e": {"Fr": 0.88, "Mn": 1.46, "Cl": -0.8}, "mean_basin_volumes_Å3": {"Fr": 41.9, "Mn": 11.4, "Cl": 31.4}}, "structure": {"cell": {"a": 5.149, "c": 17.108}, "sites": [["Fr", "4e", 0, 0, 0.3547], ["Mn", "2a", 0, 0, 0], ["Cl", "4c", 0, 0.5, 0], ["Cl", "4e", 0, 0, 0.1474]], "relaxed_in": "r²SCAN+U+rVV10 (U = 1.7 eV on Mn)", "starting_structure": "a guess, made by putting other elements into another crystal's structure, with its cell estimated from like compounds, by learned potentials and a fit to DFT's volumes"}, "ground_state": {"method": "r²SCAN+U+rVV10", "program": "our DFT code", "energy_above_hull_meV_per_atom": 2, "magnetic_order": "antiferromagnetic"}, "notes_on_the_results": {"notes": ["The basins leave out 3% of the cell, where the density is under 0.001 electrons per bohr³."]}, "run_times": {"this_property": ["Our DFT code, r²SCAN+U+rVV10 single point with Bader charges (14 atoms, 90 k-points, spin-polarised): 35 s on 16 vCPUs (Intel Xeon)."]}}